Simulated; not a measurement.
{"formula": "TiBr2", "space_group": "P-3m1", "property": "electronic permittivity and Born charges", "method": {"name": "HSE06 perturbation theory, with the ions held, on the structure from r²SCAN+U+rVV10 (U = 1.4 eV on Ti), in its magnetic order and averaged over that order's domains", "program": "dft", "known_error": "In our tests of HSE06 on 15 magnetic insulators, beside four in which it gave no value or didn't finish, the electronic permittivity was typically 6% from the measured one, and no crystal's mean error was much over 10%, except in two compounds of Eu, whose values were 20 and 51% too high, but no tested crystal was made of layers or chains."}, "notes": ["The indices and the reflectance, at normal incidence, hold well below the gap and above the vibrations, and the polarisability is by Clausius and Mossotti's relation. A single permittivity is a mean over directions, and the single index and the reflectance follow from the mean electronic permittivity. The principal indices are listed lowest first, and the birefringence is their spread.", "Tensors have x along a and y in the plane of a and b, and a Born tensor is that of the atom at its site's listed position, with a row for each direction of the field.", "The structure's stability wasn't tested in HSE06.", "The remaining notes are on the crystal's structure and ground state.", "In our tests on five chlorides and bromides, the gap in r²SCAN with a U was up to 1.5 eV too narrow.", "r²SCAN+U+rVV10 can choose the wrong magnetic order, or give one to a crystal that really has none."], "caution": "Some of these results are doubtful; see the notes after them.", "structure": {"cell": {"a": 3.894, "c": 6.214}, "sites": [["Ti", "1a", 0, 0, 0], ["Br", "2d", "1/3", "2/3", 0.2443]], "relaxed_in": "r²SCAN+U+rVV10 (U = 1.4 eV on Ti)", "starting_structure": "a calculated one from the Materials Project"}, "values": {"electronic_permittivity": 3.79, "refractive_index": 1.95, "principal_refractive_indices": [1.796, 2.017, 2.017], "birefringence": 0.221, "reflectance_below_the_gap": 0.103, "electronic_polarisability_Å3_per_formula_unit": 9.38, "electronic_permittivity_tensor": [[4.07, 0, 0], [0, 4.07, 0], [0, 0, 3.22]], "born_charges_e": [{"site": "Ti", "mean": 1.8, "tensor": [[2.07, 0, 0], [0, 2.07, 0], [0, 0, 1.26]]}, {"site": "Br", "mean": -0.9, "tensor": [[-1.04, 0, 0], [0, -1.04, 0], [0, 0, -0.63]]}]}, "ground_state": {"method": "r²SCAN+U+rVV10", "program": "dft", "energy_above_hull_meV_per_atom": 0, "magnetic_order": "antiferromagnetic"}, "notes_on_the_results": {"notes": ["Those differ slightly, which adds to the error of any difference between the runs, and can by itself fail a check.", "The field's k-mesh was a little too coarse. So HSE06's response is corrected by half of the change that PBEsol+U shows from that mesh to a converged one, since HSE06's electronic permittivity changed by about that share in our tests. Uncorrected, the mean electronic permittivity is 3.77.", "The remaining notes are on the crystal's structure and ground state.", "The lowest calculated mixture of competing phases rests on the fitted energy of Ti, with which that metal's compounds are usually off by 0.1 eV for each of its atoms, and seldom by over 0.3. Alloys and other metal-rich compounds of Ti are left out in r²SCAN+U+rVV10, and one of them might lower the mixture.", "In its magnetic order, a distortion strains the crystal by up to 0.4%, which is averaged out in the structure that is given."]}, "run_times": {"this_property": ["HSE06 single point (6 atoms, 24 k-points, spin-polarised): 34 s on 16 vCPUs (AMD EPYC).", "HSE06 DFPT permittivity and Born charges with their ground state (6 atoms, 24 k-points, spin-polarised): 11 min on 16 vCPUs (Intel Xeon).", "PBEsol+U single point, 5 runs (6 atoms, spin-polarised): from 3 s (36 k-points, light settings) to 10 s (60 k-points) on 4 vCPUs (AMD EPYC), summing to 34 s.", "PBEsol+U search for the lowest filling of the orbitals, 2 runs (6 atoms, 16 k-points, spin-polarised, light settings): 3 to 10 s each on 4 vCPUs (AMD EPYC).", "PBEsol+U single point with band energies (6 atoms, 240 k-points, bands at 126 k-points, spin-polarised): 8 s on 16 vCPUs (Intel Xeon).", "PBEsol+U single point with band energies, 2 runs (6 atoms, 240 k-points, spin-polarised): 9 s (bands at 32 k-points) and 9 s (bands at 34 k-points) on 4 vCPUs (AMD EPYC).", "PBEsol+U DFPT permittivity and Born charges with their ground state (6 atoms, 24 k-points, spin-polarised): 24 s on 4 vCPUs (AMD EPYC).", "PBEsol+U DFPT permittivity and Born charges with their ground state (6 atoms, 60 k-points, further k-points of its own for the field's response, spin-polarised): 11 s on 16 vCPUs (AMD EPYC).", "Together these used 3.4 vCPU-hours."]}}